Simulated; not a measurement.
{"formula": "Rb4CeNp3S8", "space_group": "R-3m", "property": "band gap", "method": {"name": "HSE06, without phonons or spin–orbit coupling", "program": "dft", "known_error": "We have no test on such magnets, and in our tests on four magnetic dioxides of actinides HSE06 missed the measured gap by 0.3 eV on average."}, "notes": ["Whether the gap is direct is left open, since the calculated cell is nearly 4 copies of a smaller one, whose bands it folds together.", "Spin–orbit coupling, which is left out, splits a partly filled f shell, and may change this gap markedly.", "The remaining notes are on the crystal's structure and ground state.", "r²SCAN leaves the 4f electron of trivalent Ce at the Fermi level, which can make an insulator a metal. A partly filled 4f shell has several states in r²SCAN, and a calculation can end in one that is up to 0.1 eV per atom above the lowest.", "A partly filled 5f shell has several states in r²SCAN, and a calculation can end in one that is up to 0.1 eV per atom above the lowest, with another gap and another ranking of the magnetic orders.", "The ground state's moments on neptunium are the spins alone, without the orbital moments that spin–orbit coupling brings. The real moments on neptunium, and their order, may be quite different, or they may vanish.", "r²SCAN puts the filled 5f levels of neptunium too high and the empty ones too low, so the real gap may be much wider than r²SCAN's.", "r²SCAN+rVV10 can choose the wrong magnetic order, or give one to a crystal that really has none."], "caution": "The crystal's structure or ground state is in some doubt; see the notes after the results.", "values": {"band_gap_eV": 1.52, "gap_type": null, "least_direct_gap_eV": null, "band_gap_with_spin_orbit_eV": null}, "structure": {"cell": {"a": 8.382, "c": 22.771}, "sites": [["Rb", "3a", 0, 0, 0], ["Rb", "9e", 0.5, 0, 0], ["Ce", "3b", 0, 0, 0.5], ["Np", "9d", 0.5, 0, 0.5], ["S", "6c", 0, 0, 0.2319], ["S", "18h", 0.1651, 0.8349, 0.1007]], "relaxed_in": "r²SCAN+rVV10", "starting_structure": "a calculated one from the Alexandria database"}, "ground_state": {"method": "r²SCAN+rVV10", "program": "dft", "energy_above_hull_meV_per_atom": 0, "band_gap_eV": 0.5, "band_gap_with_spin_orbit_eV": 0.39, "magnetic_order": "ferromagnetic", "kind_of_order_is_decided_in_this_method": false}, "notes_on_the_results": {"notes": ["HSE06 with spin–orbit coupling isn't set up here for magnets. The change that the coupling makes in r²SCAN+rVV10 would leave a gap of 1.42 eV, but what it does to this partly filled shell there needn't hold in HSE06.", "The remaining notes are on the crystal's structure and ground state.", "The magnetic order is undecided, since the lowest states are too close to rank with confidence.", "The gap depends on the order: in r²SCAN+rVV10 and on the same k-points, another state, with opposed spins and no net moment, has a gap that is 0.08 eV wider.", "A run with spin–orbit coupling can settle in several states, so it was started both afresh and from the saved density of a run without the coupling. The start from the density gives the values with the coupling, since it ended 119 meV per Ce or Np atom below the fresh start, which had a gap of 0.21 eV. These starts can't rule out a still lower state. Each run that read the density was on the DFT code, and its time includes a repeat of the run that saved it."]}, "run_times": {"this_property": ["HSE06 single point with band energies, 2 runs (16 atoms, 16 k-points, bands at 3 k-points, spin-polarised): 6.5 to 8.0 min each on 16 vCPUs (Intel Xeon).", "PBEsol+U single point, 6 runs (16 atoms, 9 k-points, spin-polarised): 27 s to 9.2 min each on 4 vCPUs (Intel Xeon), summing to 33 min.", "PBEsol+U search for the lowest filling of the orbitals (16 atoms, 9 k-points, spin-polarised, light settings): 1.9 min on 4 vCPUs (Intel Xeon).", "Together these used 6.2 vCPU-hours."]}}